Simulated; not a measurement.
{"formula": "K3Cd2PdF9", "space_group": "P-3m1", "property": "electric field gradients and quadrupole couplings", "method": {"name": "r²SCAN", "program": "dft", "known_error": "In our tests on 74 crystals, none a known magnet or with a U, 83 quadrupole couplings lay typically 10% from the measured ones, but small ones can be far off, and in four salts with nearly degenerate d orbitals Fe's Mössbauer splittings were mostly 1.6 to 3 times too large."}, "notes": ["The gradients are for atoms at rest. Vzz is the tensor's principal value of largest size. A coupling is the size of eQVzz/h, for the isotope's tabulated quadrupole moment Q (Stone, IAEA, INDC(NDS)-0833, 2021). A site's number counts its element's sites in the structure's order.", "The gradients are those of the magnetic state, whose order, uneven filling of the orbitals or slight distortion can give a site a gradient or an asymmetry that the structure's symmetry forbids. Where it makes a site's atoms differ, the largest is given. An NQR line leaves out the hyperfine field of that order, which would split it.", "The remaining notes are on the crystal's structure and ground state.", "r²SCAN can choose the wrong magnetic order, or give one to a crystal that really has none."], "caution": "Some of these results are doubtful; see the notes after them.", "values": {"sites": {"K1": {"Vzz_1e21_V_per_m2": -0.025, "asymmetry": 0.07, "Vzz_axis": "along c", "isotope": "39K", "quadrupole_coupling_size_MHz": 0.037, "highest_NQR_line_MHz": 0.018}, "K2": {"Vzz_1e21_V_per_m2": 0.033, "asymmetry": 0.04, "Vzz_axis": "along c", "isotope": "39K", "quadrupole_coupling_size_MHz": 0.048, "highest_NQR_line_MHz": 0.024}, "Cd": {"Vzz_1e21_V_per_m2": -0.41, "asymmetry": 0.25}, "Pd": {"Vzz_1e21_V_per_m2": null}, "F1": {"Vzz_1e21_V_per_m2": 7.63, "asymmetry": 0.02}, "F2": {"Vzz_1e21_V_per_m2": 10.2, "asymmetry": 0.0}}}, "structure": {"cell": {"a": 6.152, "c": 7.55}, "sites": [["K", "1a", 0, 0, 0], ["K", "2d", "1/3", "2/3", 0.3434], ["Cd", "2d", "1/3", "2/3", 0.8319], ["Pd", "1b", 0, 0, 0.5], ["F", "3e", 0.5, 0, 0], ["F", "6i", 0.1661, 0.8339, 0.6626]], "relaxed_in": "r²SCAN", "starting_structure": "a calculated one from the Alexandria database"}, "ground_state": {"method": "r²SCAN", "program": "dft", "energy_above_hull_meV_per_atom": 36, "magnetic_order": "antiferromagnetic"}, "notes_on_the_results": {"notes": ["In 10²¹ V/m², Vzz comes out as −0.01 (asymmetry 0.82) at Pd. That isn't given as a value, since it's what is left of large parts that cancel, on which our codes have disagreed.", "Where the asymmetry is near 1, Vzz's sign and axis say little.", "The remaining notes are on the crystal's structure and ground state.", "A non-collinear magnetic order, of which none was calculated, is likely to be lower.", "Without a U, the gap in r²SCAN of a compound with moments on an open d shell can be several times too narrow."]}, "run_times": {"this_property": ["r²SCAN single point with electric field gradients (30 atoms, 72 k-points, spin-polarised): 55 s on 16 vCPUs (Intel Xeon)."]}}